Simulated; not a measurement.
{"formula": "NaCdSb", "space_group": "Pnma", "property": "lattice thermal conductivity", "of": {"temperature_K": 600}, "method": {"name": "the phonons' Boltzmann equation with three-phonon, four-phonon and isotope scattering, and wave-like tunnelling between branches, on forces from r²SCAN+rVV10", "program": "The DFT code, phono3py 4.13 and FourPhonon 1.3, with our own scripts for the force constants", "known_error": "In our tests near 300 K, some in PBEsol, crystals that were too anharmonic for this method or had imaginary modes came out at 0.3 to 4 times the measured value."}, "notes": ["The crystal is taken as perfectly ordered, and any mixing of its elements on one kind of site, as in a solid solution, would usually lower the conductivity, and greatly if their masses differ widely.", "Wavevectors q are in the reciprocal axes of the conventional cell.", "The values leave out spin–orbit coupling.", "The remaining notes are on the crystal's structure and ground state.", "A real form can lie above another if it is made at high pressure or temperature. DFT can also misrank two forms, as r²SCAN puts rutile above anatase, and hcp Co above bcc.", "The ground state's two gaps alone don't show whether spin–orbit coupling has inverted the bands.", "With spin–orbit coupling a gap in r²SCAN+rVV10 is usually too narrow, unless the bands are inverted, so it needn't be nearer the real one than the gap without."], "caution": "Some of these results are doubtful; see the notes after them.", "values": {"conductivity_W_per_m_K": null}, "structure": {"cell": {"a": 7.922, "b": 4.71, "c": 8.49}, "sites": [["Na", "4c", 0.0148, 0.25, 0.1806], ["Cd", "4c", 0.1495, 0.25, 0.5761], ["Sb", "4c", 0.2747, 0.25, 0.8943]], "relaxed_in": "r²SCAN+rVV10", "starting_structure": "a calculated one from the Materials Project"}, "ground_state": {"method": "r²SCAN+rVV10", "program": "dft", "energy_above_hull_meV_per_atom": 10, "magnetic_order": "none"}, "notes_on_the_results": {"notes": ["The conductivity isn't settled, since in displacements as large as thermal motion's at 600 K the cubic forces are 39.2% of the harmonic ones, and we trust force constants of the lattice at rest only up to 30%. The fitted force constants give no imaginary phonon.", "Its phonons' widths are on average 11.1% of their frequencies, where we trust this perturbation theory only up to 8%. Without four-phonon scattering, whose calculated rates are unsure once they are so high, the mean width would be 7.4%. The solution itself came to 0.57 W/(m K), as a mean over directions. That and the figures below may be far off, and count as no values. In our tests, crystals that were too anharmonic mostly came out at 0.4 to 0.9 times their measured conductivities, but CuI at 4 times. The force constants were fitted to the forces in 118 randomly displaced supercells, with Born charges found by perturbation theory with r²SCAN.", "By direction, the solution came to 0.41 W/(m K) along a, 0.58 along b and 0.71 along c.", "The heat capacity is 1.56 MJ/(m³ K). In displacements as large as classical thermal motion's, the cubic forces are 39% of the harmonic ones. The strongest bonds set that figure, which says little of a loosely held atom. Over all the modes, most of which carry little heat, the phonons' widths are on average 11.1% of their frequencies, and would be 7.4% without four-phonon scattering. Four-phonon collisions make 20% of the scattering of those that carry the heat.", "Half of the heat is carried by phonons below 28 cm⁻¹, and nine tenths below 75, in a spectrum that reaches 169. Half is carried by free paths of over 8.2 nm, in modes that hold 0.72% of the heat capacity. Half is carried by phonons that are faster than 1.6 km/s, and half by those that live longer than 4.7 ps. These medians follow whichever modes still carry the heat, so more scattering can raise them.", "By frequency, in steps of 20 cm⁻¹ from zero, the shares of the heat are 26, 42, 14, 10, 3 and 1%, with 4% above 120. By branch, counted from the lowest at each wavevector, the first 6 carry 17, 25, 28, 5, 2 and 2%, and the other 30 together 22%.", "These are the 8 modes with the largest shares of the heat on this mesh of 637 wavevectors, each with its number of equivalent wavevectors, its frequency, speed and lifetime, and their joint share: branch 3 at q = (0, 0, 1/7), ×2, 21 cm⁻¹, 3.6 km/s, 25 ps, 6.2%; branch 3 at q = (0, 1/13, 0), ×2, 19 cm⁻¹, 3.3 km/s, 20 ps, 4.0%; branch 3 at q = (1/7, 0, 1/7), ×4, 27 cm⁻¹, 3.2 km/s, 9.8 ps, 3.3%; branch 2 at q = (0, 1/13, 1/7), ×4, 14 cm⁻¹, 1.7 km/s, 33 ps, 3.1%; branch 3 at q = (1/7, 0, 0), ×2, 19 cm⁻¹, 3.0 km/s, 16 ps, 3.0%; branch 3 at q = (1/7, 1/13, 1/7), ×8, 32 cm⁻¹, 3.1 km/s, 4.9 ps, 2.7%; branch 2 at q = (1/7, 1/13, 0), ×4, 16 cm⁻¹, 1.9 km/s, 21 ps, 2.4%; branch 3 at q = (0, 1/13, 1/7), ×4, 28 cm⁻¹, 3.5 km/s, 5.9 ps, 2.2%. The modes nearest Γ also stand for the longer waves that the mesh misses, so their shares, and those of the lowest frequencies, depend on the mesh. The four-phonon rates are sampled at random, so the lifetime and share of a mode that is scattered mostly that way can be far off.", "It would be 19% higher without four-phonon scattering, the same with one isotope of each element, and the same by relaxation times, which treat every collision as resisting the flow. Tunnelling between modes gives 29% of it, or 0.17 W/(m K), which is left out of the shares of the heat above. Our own correction for the longest sound waves, which phono3py's mesh samples poorly, gives 10% of the conductivity. In grains of 100 nm, whose walls scatter every phonon, it is 0.50 W/(m K), or 88% as much. That includes 0.17 W/(m K) of tunnelling, which was calculated again with the walls' scattering added to the modes' widths. Of the heat in those grains, tunnelling aside, half is carried below 32 cm⁻¹ and nine tenths below 80, and the lowest three branches carry 64%. With tunnelling, the conductivity within such a grain is 0.36 W/(m K) along a, 0.53 along b and 0.62 along c. Tunnelling isn't calculated again for the mean values without four-phonon scattering and with one isotope of each element, but is held at 0.17 W/(m K).", "By the fitted force constants, the lowest optical mode at Γ is 40 cm⁻¹, moving the atoms mostly along b, with 57% of its kinetic energy on Cd and 43% on Sb; and the lowest mode of the waves that double the cell, at q = (1/2, 0, 0), is 25 cm⁻¹, moving the atoms mostly along b, with 50% of its kinetic energy on Sb and 43% on Cd. Under 40 cm⁻¹ the fit can be off by tens of cm⁻¹, and can hide a weak instability. A mode can be low because its atoms are heavy, so these shares needn't show which atom is held most loosely.", "At 600 K its phonons are strongly damped. Heat then also shifts their frequencies, which is left out, and can change the value by a third or more.", "A separate calculation of its harmonic spectrum, by frozen waves, found no imaginary mode at its own wavevectors.", "The remaining notes are on the crystal's structure and ground state.", "The crystal lies 10 meV per atom above another structure of this formula, one from our own calculations in space group P6_3mc.", "In r²SCAN+rVV10, a gap as narrow as this crystal's is often half the real one, or less."]}, "run_times": {"this_property": ["Drawing of randomly displaced supercells: 1 s on 4 vCPUs (Intel Xeon).", "r²SCAN+rVV10 single point, 122 runs: from 13 s (36 atoms, 18 k-points) to 98 s (60 atoms, 40 k-points) on 16 vCPUs, summing to 76 min.", "r²SCAN DFPT permittivity and Born charges with their ground state (12 atoms, 128 k-points, 686-point k-mesh for the density and further k-points of its own for the field's response): 7.8 min on 16 vCPUs (Intel Xeon).", "phono3py and FourPhonon, phonon Boltzmann transport with three-phonon scattering and randomly sampled four-phonon processes, after a fit of force constants to given forces (12 atoms, 637 three-phonon q-points): 98 s on 16 vCPUs (AMD EPYC).", "Together these used 23 vCPU-hours."]}}